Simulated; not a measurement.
{"formula": "CsTlSiTe2S", "space_group": "C2/m", "property": "relaxed structure and formation energy", "method": {"name": "r²SCAN+rVV10", "program": "our DFT code"}, "notes": ["A learned potential took the relaxation's first steps, and DFT finished it. No distortion of lower symmetry was looked for, except any that an order of spins or orbitals brings, so the crystal may be unstable against one.", "The values with spin–orbit coupling rest on a further run, with no atom moved. All the others leave it out. In our tests on six compounds, our DFT code and VASP differed by 0.01 eV per atom on average in the coupling's effect on the formation energy.", "The hull is built from a list of measured and predicted phases of these elements, in the same method. Most of those were relaxed by a learned potential and then loosely by DFT, which in a few left the potential's cell as it was.", "Without spin–orbit coupling, which lowers free atoms of Tl, Pb, Bi and Po, the cohesive energy is too high.", "A label such as Te1 counts that element's sites, in the structure's order.", "Our list of phases has no other structure of this formula, so none was compared.", "The gap in r²SCAN+rVV10 is typically 20 to 30% too narrow, by our tests.", "With spin–orbit coupling a gap in r²SCAN+rVV10 is usually too narrow, so it needn't be nearer the real one than the gap without."], "values": {"formation_energy_eV_per_atom": -0.731, "energy_above_hull_meV_per_atom": 7, "cohesive_energy_eV_per_atom": 3.4, "band_gap_eV": 1.97, "gap_is_direct": false, "least_direct_gap_eV": 2.05, "density_g_per_cm3": 5.03, "volume_Å3_per_atom": 35.89, "magnetic_order": "none", "formation_energy_with_spin_orbit_eV_per_atom": -0.708, "band_gap_with_spin_orbit_eV": 1.84, "least_direct_gap_with_spin_orbit_eV": 1.9, "dimensions_of_bonding": 3, "is_polar": false, "nearest_neighbours_Å": {"Si–S": 2.19, "Si–Te": 2.46, "Tl–Te": 3.16, "Cs–S": 3.59}, "neighbours": {"Cs": "2 S at 3.59 Å and 5 Te at 3.79 to 3.95 Å", "Tl": "5 Te (1 at 3.16, 1 at 3.29 and 3 at 3.63 Å)", "Si": "2 S at 2.19 Å (95° apart) and 2 Te at 2.46 and 2.47 Å [SiS₂Te₂ tetrahedron, angles 95 to 113°]", "Te1": "1 Si at 2.46 Å, 3 Tl (1 at 3.29 and 2 at 3.63 Å) and 2 Cs at 3.84 and 3.95 Å", "Te2": "1 Si at 2.47 Å, 2 Tl at 3.16 and 3.63 Å and 3 Cs (2 at 3.79 and 1 at 3.90 Å)", "S": "2 Si at 2.19 Å (85° apart) and 2 Cs at 3.59 Å"}, "shortest_distances_of_other_pairs_Å": {"Si–Si": 2.96, "Tl–S": 3.78, "Tl–Si": 3.86}, "lowest_mixture_of_other_formulas": [{"formula": "Tl3SiTe3", "space_group": "P-1", "share_of_atoms": 0.389, "formation_energy_eV_per_atom": -0.309, "structure_is_from": "the Materials Project"}, {"formula": "Cs2Si2S5", "space_group": "C2/c", "share_of_atoms": 0.3, "formation_energy_eV_per_atom": -1.208, "structure_is_by_analogy": true}, {"formula": "Cs4Si2Te7", "space_group": "C2/c", "share_of_atoms": 0.217, "formation_energy_eV_per_atom": -0.796, "structure_is_by_analogy": true}, {"formula": "Cs4SiTe6", "space_group": "P2_1/c", "share_of_atoms": 0.061, "formation_energy_eV_per_atom": -0.896, "structure_is_by_analogy": true}, {"formula": "Cs2SiTe3", "space_group": "C2/m", "share_of_atoms": 0.033, "formation_energy_eV_per_atom": -0.845, "structure_is_by_analogy": true}], "energy_above_that_mixture_meV_per_atom": 7}, "structure": {"cell": {"a": 14.561, "b": 7.222, "c": 10.76, "beta": 130.42}, "sites": [["Cs", "4i", 0.2437, 0, 0.8602], ["Tl", "4i", 0.3962, 0, 0.6305], ["Si", "4i", 0.1075, 0, 0.176], ["Te", "4i", 0.1004, 0, 0.3984], ["Te", "4i", 0.3163, 0, 0.2781], ["S", "4g", 0, 0.2234, 0]], "relaxed_in": "r²SCAN+rVV10", "before_relaxation": {"source": "a calculated one from the Open Quantum Materials Database", "space_group": "C2/m", "cell": {"a": 14.884, "b": 7.439, "c": 11.104, "beta": 129.61}, "sites": [["Cs", "4i", 0.237, 0, 0.8451], ["Tl", "4i", 0.3914, 0, 0.6037], ["Si", "4i", 0.1054, 0, 0.1672], ["Te", "4i", 0.1029, 0, 0.3893], ["Te", "4i", 0.3075, 0, 0.2554], ["S", "4g", 0, 0.2186, 0]]}}, "notes_on_the_results": {"notes": ["Through its 5 Te, Tl shares edges with 3 Tl and 1 Si, and corners with 2 Tl (Tl–Te–Tl 169°) and 3 Si. Through its 2 Te and 2 S, Si shares edges with 1 Tl and 1 Si, and corners with 3 Tl. That count leaves out Cs.", "The formation energy is relative to bcc Cs, hcp Tl, diamond Si, trigonal Te and orthorhombic S₈.", "No moments survive from a start with parallel spins.", "The band gap is indirect, from a point near k = (0.87, 0.47, −0.49) to a point near k = (1, 0.25, 0). The least direct gap lies at a point near k = (0, 0.59, 0). Here k is in the reciprocal axes of the conventional cell."], "on_the_method": {"known_error": "On compounds with a large volume per atom in our tests, it missed measured formation enthalpies by 0.06 eV per atom and volumes by 1.7% on average. Its competing phases and elements may have used any of our builds. Put on one zero, their energies agreed within 0.13 meV per atom in nine of ten, but about one magnetic run in fifty ended in another state."}}, "run_times": {"relaxation_and_ground_state": ["The learned potential PET-MAD, first guess at the structure, which DFT may not use (12 atoms): 17 s on 4 vCPUs (AMD EPYC).", "Our DFT code, r²SCAN+rVV10 single point, 2 runs (12 atoms): 12 s (18 k-points) and 34 s (24 k-points, spin-polarised) on 4 vCPUs (Intel Xeon).", "Our DFT code, r²SCAN+rVV10 relaxation, 2 runs (12 atoms): 18 s (96 k-points, 2 steps) and 20 s (24 k-points, 8 steps) on 16 vCPUs (Intel Xeon).", "Our DFT code, r²SCAN+rVV10 single point with band energies, 3 runs (12 atoms, 24 k-points): from 10 s (bands at 53 k-points) to 29 s (bands at 63 k-points) on 16 vCPUs (Intel Xeon), summing to 56 s.", "Our DFT code, r²SCAN+rVV10+SOC single point with band energies, 2 runs (12 atoms, 18 k-points): 15 s (with a search for the band edges over many further k-points) and 38 s (bands at 13 k-points) on 16 vCPUs (Intel Xeon).", "Together these used 43 vCPU-minutes."]}}